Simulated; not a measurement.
{"formula": "Ba2SrGa", "space_group": "Cmcm", "property": "relaxed structure and formation energy", "method": {"name": "r²SCAN+rVV10", "program": "dft", "known_error": "On compounds with a large volume per atom in our tests, it missed measured formation enthalpies by 0.06 eV per atom and volumes by 1.7% on average. Its competing phases and elements may have used any of our builds. Put on one zero, their energies agreed within 0.13 meV per atom in nine of ten, but about one magnetic run in fifty ended in another state."}, "notes": ["A learned potential took the relaxation's first steps, and DFT finished it. No distortion of lower symmetry was looked for, except any that an order of spins or orbitals brings, so the crystal may be unstable against one.", "The hull is built from a list of measured and predicted phases of these elements, in the same method. Most of those were relaxed by a learned potential and then loosely by DFT, which in a few left the potential's cell as it was.", "The states at the Fermi level are averaged over about 0.1 eV."], "caution": "Some of these results are doubtful; see the notes after them.", "values": {"formation_energy_eV_per_atom": -0.239, "energy_above_hull_meV_per_atom": 29, "cohesive_energy_eV_per_atom": 2.6, "band_gap_eV": 0.0, "states_at_fermi_level_per_eV_per_atom": 0.64, "unenhanced_sommerfeld_coefficient_mJ_per_K2_per_mol_of_atoms": 1.51, "density_g_per_cm3": 3.9, "volume_Å3_per_atom": 46.01, "magnetic_order": "antiferromagnetic", "kind_of_order_is_decided_in_this_method": true, "net_moment_μB_per_formula_unit": 0.0, "dimensions_of_bonding": 3, "is_polar": false, "nearest_neighbours_Å": {"Sr–Ga": 3.27, "Ba–Ga": 3.45}, "neighbours": {"Ba": "3 Ga (2 at 3.45 and 1 at 3.82 Å), 5 Ba (1 at 3.92, 2 at 4.23 and 2 at 4.39 Å) and 4 Sr (2 at 4.28 and 2 at 4.49 Å)", "Sr": "2 Ga at 3.27 Å (84° apart), 8 Ba (4 at 4.28 and 4 at 4.49 Å) and 2 Sr at 4.39 Å", "Ga": "2 Sr at 3.27 Å and 6 Ba (4 at 3.45 and 2 at 3.82 Å)"}, "lowest_mixture_of_other_formulas": [{"formula": "Ba13Sr2", "space_group": "P-1", "share_of_atoms": 0.435, "formation_energy_eV_per_atom": -0.021, "structure_is_from": "Alexandria"}, {"formula": "Sr8Ga7", "space_group": "P2_13", "share_of_atoms": 0.36, "formation_energy_eV_per_atom": -0.483, "structure_is_from": "the Materials Project"}, {"formula": "Ba3Ga2", "space_group": "C2/c", "share_of_atoms": 0.205, "formation_energy_eV_per_atom": -0.416, "structure_is_by_analogy": true}], "energy_above_that_mixture_meV_per_atom": 29}, "structure": {"cell": {"a": 4.385, "b": 15.247, "c": 11.01}, "sites": [["Ba", "8f", 0, 0.1435, 0.0719], ["Sr", "4c", 0, 0.4214, 0.25], ["Ga", "4c", 0, 0.7622, 0.25]], "relaxed_in": "r²SCAN+rVV10", "before_relaxation": {"source": "a calculated one from the Alexandria database", "space_group": "Cmcm", "cell": {"a": 4.373, "b": 15.348, "c": 11.264}, "sites": [["Ba", "8f", 0, 0.1408, 0.0712], ["Sr", "4c", 0, 0.4172, 0.25], ["Ga", "4c", 0, 0.7567, 0.25]]}}, "notes_on_the_results": {"notes": ["The formation energy is relative to bcc Ba, fcc Sr (ferromagnetic in r²SCAN+rVV10, unlike the real metal; the moments lower that metal by about 8 meV per Sr atom) and α-Ga.", "Another structure of this formula, one from Alexandria in space group P4/mmm, lies 14 meV per atom above the crystal.", "Only some starts reach its moments, and DFT often gives such a metal moments that the real one lacks, so this one's may not be real."]}, "run_times": {"relaxation_and_ground_state": ["The learned potential PET-MAD, first guess at the structure, which DFT may not use (8 atoms): 10 s on 4 vCPUs (Intel Xeon).", "r²SCAN+rVV10 single point, 5 runs (8 atoms): from 14 s (96 k-points, light settings) to 1.8 min (96 k-points, spin-polarised, light settings) on 4 vCPUs (Intel Xeon), summing to 4.0 min.", "r²SCAN+rVV10 single point, 5 runs (16 atoms, 48 k-points, spin-polarised, light settings): 14 to 24 s each on 16 vCPUs, summing to 93 s.", "r²SCAN+rVV10 relaxation, 6 runs: from 12 s (8 atoms, 120 k-points, 7 steps) to 84 s (8 atoms, 288 k-points, spin-polarised, 5 steps) on 16 vCPUs, summing to 4.4 min.", "r²SCAN+rVV10 single point with band energies (16 atoms, 144 k-points, bands at 85 k-points, spin-polarised): 2.1 min on 16 vCPUs (Intel Xeon).", "Together these used 2.4 vCPU-hours."]}}